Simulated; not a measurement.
{"title": "A matched pair for the selective deposition of Ni: NiCp₂, with aniline as the inhibitor, on TiN(100) and on SiO₂", "precursor": "NiCp₂ [bis(cyclopentadienyl)nickel]", "inhibitor": "aniline", "co-reactant": "H₂ [hydrogen]", "series": ["Selective deposition: NiCp₂ [bis(cyclopentadienyl)nickel], after aniline, on two surfaces. The first is each member in turn, and the second is amorphous SiO₂ with 4.1 OH per nm²", "Selective deposition: each precursor, after aniline, on two surfaces. The first is bare TiN(100), and the second is amorphous SiO₂ with 4.1 OH per nm²"], "method": "Plane-wave PAW DFT, on periodic slabs. Learned potentials quenched any glass and proposed the poses and paths, and r²SCAN+rVV10 refined the lowest, so it gives the structures, bond lengths and charges. The other functionals' energies are single points on those structures, with hybrids only where the slab has a gap. A lower pose or path may exist, and only a few sorts of first reaction were searched. On a layer those were up to three sorts at what is left of the surface, and one attack on the inhibitor.", "known_errors": "Such calculations failed our test of whether they predict a measured selectivity. A kinetic rule, which we fixed beforehand, turned their energies into a call of growth on one surface, on the other, or with no selectivity. It was right for 22 of 50 published cases (44%), where always saying “no selectivity” is right for 25. Of the 25 selective cases it got 6 and had 3 backwards, and it called 9 of the other 25 selective. Where all the functionals agreed it was right for 19 of 38. On 24 further cases it got 11, as does that same guess. This tests the slabs, the energies and that rule together, and says nothing of any one energy's accuracy. The simpler comparisons of rates that are given here weren't tested themselves, and neither they nor the methods' agreement should be read as a forecast of whether or where a film grows. Each surface is one small, ideal patch, which is taken to stay as it is. A rate is that of the most reactive site that was found, however scarce, so a face with few such sites can seem as reactive as one with many. Steps, grain boundaries, dirt, later reactions, the precursor's decomposition in the gas and the growth of nuclei are left out, so a ratio of first steps' rates isn't a film's selectivity. This method's transition states missed our check against measurements: r²SCAN+rVV10 put 18 of 19, mostly of small molecules on silicon and metals, lower against the gas than experiments do, and was off by 0.38 eV on average (76% of their mean size, or 3.7 decades in a rate at 250 °C), and rev-vdW-DF2 by 0.30 eV (59%). A second check judged r²SCAN+rVV10's mean errors by pass marks that we fixed beforehand. Its measurements are mostly of small molecules, and its desorptions mostly of weakly bound ones, near 200 K. The 55 free-energy barriers to desorption from metals were 22% off, mostly too high, which passes, but is no better than guessing one value for all (rev-vdW-DF2 was 30% off, mostly too low, and misses). Without Au and Ag r²SCAN+rVV10's error is 32%, which would miss. The 31 on bare oxides and graphite were 18% off, which passes (rev-vdW-DF2 was 29% off, and misses). The 20 prefactors of desorption were 1.5 decades off, mostly too high, which only just passes, but is no better than guessing one value for all. The 16 free-energy barriers to a first reaction on metals were 26% off, mostly too low, which misses (rev-vdW-DF2 was 26% off, mostly too low, and misses). The 14 free-energy barriers to a layer's decomposition on metals were 51% off, mostly too high, which misses, and is no better than guessing one value for all (rev-vdW-DF2 was 50% off, and misses). The worst was four times too high, in a perfect layer that left its fragments no free site, and 3 more layers gave no value. The 10 chances that a precursor reacts at a collision were 4.2 decades off, too high in 8, which misses, and is no better than guessing one value for all (rev-vdW-DF2 was 4.0 decades off, too high in 8, and misses). About half of those references are our estimates from the dose that saturates a face, whereas the calculation is for its best site. The 12 chances that H₂ or CH₄ reacts at a collision with a metal were 1.6 decades off, too high in 12, which passes (rev-vdW-DF2 was 1.0 decades off, too high in 10, and passes). The 43 full layers' densities were 27% off, which misses. On metals the outcome was right for 42 of 43 molecules that react on heating, and 18 of 27 that leave whole, which misses. Another 5 of its slowest cases hadn't ended. No rate was checked for a precursor of Mo, Ru or Hf, on a native oxide, or for any precursor on a layer. The SiO₂ slab isn't in its lowest form. The values here count from the slab as it was prepared, unless they say otherwise.", "definitions": "Energies are electronic ones, in eV, with no zero-point term. A binding energy, a top and a reaction energy count from the surface and the molecule apart, and are negative where they lie lower. A reaction's top is its highest saddle, or what stands in for one, and its products may lie higher still. Its barrier is that top above the whole molecule's bound state, as it's given. No barrier was searched between that state and the gas or a path's start, so the desorption barrier is taken as the binding's size. A reaction's values are those of the site where its path was followed, and its product may lie lower at another. A table of the fastest reaction's rates takes each method's own fastest at each temperature. But on a layer each reaction's way in from the gas was followed too, and gives the top where it's the harder step. A layer's loss counts from the intact layer, with any co-reactant apart. It's that of one of the better-held molecules, so a weaker one may go sooner, and the last ones later. A method that has no value for it is given r²SCAN+rVV10's in the fates. Those and the uptakes are a freshly dosed layer's, before any co-reactant. A star marks what is bound to the surface, and ·H a molecule or ligand that has taken up a hydrogen.", "rates": {"about": "Rates are by transition-state theory, from each named method's energies on r²SCAN+rVV10's structures, with a value for each temperature. The spread is the range of the methods' logarithms. rev-vdW-DF2 and optB88-vdW are close kin, so their agreement shows little. Gases are ideal, with their translation, rigid rotation, symmetry number and spin. Calculated vibrations are r²SCAN+rVV10's harmonic ones, of the whole molecule and of the surface's light atoms that it engages. A small imaginary one counts as real, and any under 50 cm⁻¹ is raised to that. Estimated vibrations come from a rule of ours, which turns a gas's rigid motions into soft vibrations and is fitted to calculated ones, so their prefactors are only typical ones. On 919 calculated states, most of them outside that fit, it misses the free energy's thermal part by 12% on average (about 13-fold in a rate at 280 °C), and by far more with bulky ligands, so it's shifted to match a like calculated state where there is one. For a bulky precursor that is bonded or reacting on an insulator's layer, that shift instead comes from fits of ours to how tightly its structure is held, made on about 4,000 calculated states. With each face left out in turn, they miss those states' thermal part by 5% on average (about threefold in a rate at 250 °C). They're less sure in the most crowded states, and at a top that is no saddle. On a conductor's layer the same fits are used, and are less sure, since they were made on insulators. They're corrected there by half of their mean miss on the clean face, for that precursor or else for others. Every site is taken to cover 0.2 nm², to match the calculated one, to ignore its neighbours and to trap each molecule that strikes it while it's empty. Desorption follows from that by detailed balance. “At once” marks a constant over kT/h, about 10¹³ s⁻¹, where this theory fails and no spread is given. A reaction's rate is how fast an unreacted site is converted for good, if that were its only reaction. A product can fall back until its by-product leaves, or until a further step uses it up, which is assumed to take a second. Only the time that a site spends unreacted is counted, so a rate can exceed that step's. A layer's group that leaves as a molecule counts as lost only once it's in the gas. An H atom that splits off an arriving molecule on a metal is assumed not to return. The rate includes the wait for a molecule, so it can't exceed the collisions, and methods that all reach that limit may still differ on the barrier. Tunnelling, other conformers and a weakly bound molecule's free gliding are left out, so the spread isn't the whole error. These are single steps on an ideal face, and not rates of growth.", "celsius": [150, 250, 350], "pressures_Pa": {"precursor": 10, "inhibitor": 100, "co-reactant": 100}}, "surfaces": {"TiN(100)": {"is": "bare TiN(100)", "work_function_eV": {"r²SCAN+rVV10": 2.79}}, "SiO₂": {"is": "amorphous SiO₂ with 4.1 OH per nm²", "note": "This is one patch of 1.5 nm² of one glass, whose sites differ from each other and from other patches'. It has strained small rings, and hollows about 5 Å deep.", "slab's_band_edges_from_the_vacuum_eV": {"r²SCAN+rVV10": {"highest_filled": -8.15, "lowest_empty": -1.93}, "HSE06-D3(BJ)": {"highest_filled": -9.09, "lowest_empty": -1.75}}}}, "precursor_on_the_clean_surfaces": {"TiN(100)": {"cell": "1.16 nm², 104 atoms before the gas, 3×3 k-points and 510 eV", "doubts": ["Some of these results are doubtful; see the notes after them."], "whole_molecule": {"held_by": "1 bond between its Ni and the face's N and 1 bond between its C and the face's Ti", "shortest_distances_Å": {"its Ni to the face's N": 1.82, "its C to the face's Ti": 2.61}, "its_most_stretched_bond": "Ni–C, by 107%", "bader_charge_of_the_bound_molecule_e": -0.89, "binding_energy_eV": {"r²SCAN+rVV10": -1.81, "rev-vdW-DF2": -1.93, "optB88-vdW": -2.13, "spread": "0.32 eV (18%)"}, "vibrations": "calculated"}, "fastest_reaction_by_r²SCAN+rVV10_at_250_C": {"equation": "NiCp₂ → Ni(C₅H₅)* + C₅H₅*", "doubts": ["Some of these results are doubtful; see the notes after them."], "sort": "scission of its Ni–C₅H₅ bond", "lengths_at_its_top_Å": {"Ni–C, parting": 3.18}, "bader_charge_of_the_gas's_atoms_at_its_end_e": -0.87, "reaction_energy_eV": {"r²SCAN+rVV10": -3.02, "rev-vdW-DF2": -3.05, "optB88-vdW": -3.22, "spread": "0.20 eV (7%)"}, "vibrations": "calculated and estimated", "log10_prefactor_per_second_at_250_C": 13.1, "notes_on_the_results": {"doubts": ["A constrained structure stands in for its transition state, so its rate is rough."]}}, "other_reactions": [{"equation": "NiCp₂ → C₁₀H₉Ni* + H*, by C–H scission, with the H going to the face's N", "doubts": ["Some of these results are doubtful; see the notes after them."], "r²SCAN+rVV10": {"reaction_energy_eV": -1.13}, "notes_on_the_results": {"doubts": ["At 250 °C its product mostly falls back.", "Another proposed path, which might be lower, came to nothing in DFT."]}}], "notes_on_the_results": {"doubts": ["The bound molecule has a bond far longer than in the gas (Ni–C, by 107%), so it's only loosely called whole. Its binding, and the barriers that count from it, are those of a molecule that has already opened or partly come apart."]}}, "SiO₂": {"cell": "1.45 nm², 101 atoms before the gas, 1×1 k-points and 540 eV", "whole_molecule": {"held_by": "no bond or hydrogen bond, going by distances", "shortest_distances_Å": {"its C to the face's H": 2.17}, "bader_charge_of_the_bound_molecule_e": 0.06, "binding_energy_eV": {"r²SCAN+rVV10": -0.85, "rev-vdW-DF2": -0.77, "optB88-vdW": -1.04, "HSE06-D3(BJ)": -0.94, "ωB97M-V": -0.88, "spread": "0.27 eV (32%)"}, "vibrations": "calculated", "desorption": {"log10_prefactor_per_second_at_250_C": 16.3, "log10_rate_constant_per_second": {"r²SCAN+rVV10": [7.5, 9.2, 10.3], "rev-vdW-DF2": [8.5, 10.0, 11.0], "optB88-vdW": [5.3, 7.4, 8.8], "HSE06-D3(BJ)": [6.5, 8.4, 9.7], "ωB97M-V": [7.2, 8.9, 10.1], "spread": [3.2, 2.6, 2.2]}}}, "fastest_reaction_by_r²SCAN+rVV10_at_250_C": {"equation": "O–H* + NiCp₂ → O–Ni(C₅H₅)* + CpH", "sort": "exchange of its C₅H₅ with the face's O–H", "lengths_at_its_top_Å": {"O–H, parting": 1.32, "H–C, forming": 1.31, "Ni–O, forming": 1.97}, "reaction_energy_with_the_by_product_in_the_gas_eV": {"r²SCAN+rVV10": 0.47, "rev-vdW-DF2": 0.4, "optB88-vdW": 0.2, "HSE06-D3(BJ)": 0.28, "spread": "0.27 eV (57%)"}, "the_same_with_the_product_settled_to_a_lower_form_which_the_rates_do_not_use_eV": {"r²SCAN+rVV10": 0.27, "rev-vdW-DF2": 0.2, "optB88-vdW": -0.03, "HSE06-D3(BJ)": 0.05, "spread": "0.30 eV (111%)"}, "desorption_barrier_of_the_by_product_eV": {"r²SCAN+rVV10": 0.8, "rev-vdW-DF2": 0.71, "optB88-vdW": 0.88, "HSE06-D3(BJ)": 0.71, "spread": "0.17 eV (21%)"}, "vibrations": "calculated", "log10_prefactor_per_second_at_250_C": 12.4}}}, "inhibitor_on_the_clean_surfaces": {"TiN(100)": {"cell": "1.16 nm², 104 atoms before the gas, 3×3 k-points and 510 eV", "whole_molecule": {"held_by": "1 bond between its N and the face's Ti", "shortest_distances_Å": {"its N to the face's Ti": 2.37}, "bader_charge_of_the_bound_molecule_e": -0.05, "binding_energy_eV": {"r²SCAN+rVV10": -1.35, "rev-vdW-DF2": -1.16, "optB88-vdW": -1.31, "spread": "0.19 eV (14%)"}, "vibrations": "calculated", "desorption": {"log10_prefactor_per_second_at_250_C": 17.6, "log10_rate_constant_per_second": {"r²SCAN+rVV10": [2.8, 5.7, 7.6], "rev-vdW-DF2": [5.0, 7.5, 9.1], "optB88-vdW": [3.2, 6.0, 7.9], "spread": [2.2, 1.8, 1.5]}}}, "fastest_reaction_by_r²SCAN+rVV10_at_250_C": {"equation": "aniline → NHPh* + H*, by N–H scission, with the H going to the face's N", "doubts": ["Some of these results are doubtful; see the notes after them."], "sort": "scission of its N–H bond at the face's N", "lengths_at_its_top_Å": {"N–H, parting": 1.37, "H–N, forming": 1.25}, "bader_charge_of_the_gas's_atoms_at_its_end_e": -0.31, "reaction_energy_eV": {"r²SCAN+rVV10": -0.71, "rev-vdW-DF2": -0.42, "optB88-vdW": -0.57, "spread": "0.29 eV (41%)"}, "vibrations": "calculated and estimated", "log10_prefactor_per_second_at_250_C": 12.7, "notes_on_the_results": {"doubts": ["By r²SCAN+rVV10 at 250 °C its H could return within a second, so its rate holds only if that H is carried off."]}}, "other_reactions": [{"equation": "aniline → C₆H₆N* + H*, by C–H scission, on the face's metal atoms", "doubts": ["Some of these results are doubtful; see the notes after them."], "r²SCAN+rVV10": {"reaction_energy_eV": -0.55}, "notes_on_the_results": {"doubts": ["Its reaction energy is that of a lower form of the product, to which no way was calculated."]}}, {"equation": "aniline → C₆H₆N* + H*, by C–H scission, with the H going to the face's N", "r²SCAN+rVV10": {"reaction_energy_eV": -0.03}, "notes_on_the_results": {"doubts": ["At 250 °C its product mostly falls back."]}}]}, "SiO₂": {"cell": "1.45 nm², 101 atoms before the gas, 1×1 k-points and 540 eV", "whole_molecule": {"held_by": "1 hydrogen bond between its N and the face's H", "shortest_distances_Å": {"its N to the face's H": 1.73}, "bader_charge_of_the_bound_molecule_e": 0.11, "binding_energy_eV": {"r²SCAN+rVV10": -1.13, "rev-vdW-DF2": -1.03, "optB88-vdW": -1.3, "HSE06-D3(BJ)": -1.16, "ωB97M-V": -1.17, "spread": "0.27 eV (24%)"}, "vibrations": "calculated", "desorption": {"log10_prefactor_per_second_at_250_C": 17.4, "log10_rate_constant_per_second": {"r²SCAN+rVV10": [7.5, 9.0], "rev-vdW-DF2": [6.3, 8.5, 9.9], "optB88-vdW": [5.8, 7.7], "HSE06-D3(BJ)": [7.2, 8.8], "ωB97M-V": [7.1, 8.7]}}}, "fastest_reaction_by_r²SCAN+rVV10_at_250_C": {"equation": "OH* + aniline → NHPh* + H₂O", "doubts": ["Some of these results are doubtful; see the notes after them."], "sort": "condensation of its N–H with the face's O–H group", "lengths_at_its_top_Å": {"N–H, parting": 1.34, "O–H, parting": 1.34, "Si–N, forming": 1.85, "H–O, forming": 1.18}, "desorption_barrier_of_the_by_product_eV": {"r²SCAN+rVV10": 0.5, "rev-vdW-DF2": 0.38, "optB88-vdW": 0.46, "HSE06-D3(BJ)": 0.39, "ωB97M-V": 0.47, "spread": "0.12 eV (24%)"}, "vibrations": "calculated", "log10_prefactor_per_second_at_250_C": 11.8, "notes_on_the_results": {"doubts": ["An approximate top stands in for its transition state, so its rate is rough.", "Its top is a saddle that a separate search of ours found, and wasn't converged again here."]}}, "other_reactions": [{"equation": "aniline → NHPh* + H*, by N–H scission, opening one of the face's Si–O bonds", "r²SCAN+rVV10": {"reaction_energy_eV": -0.46}, "notes_on_the_results": {"doubts": ["At 250 °C its product mostly falls back."]}}]}}, "inhibitor_layers": {"TiN(100)": {"form": "a layer of C₆H₆N from aniline, held by N–Ti bonds (aniline → C₆H₆N* + ½ H₂)", "doubts": ["Some of these results are doubtful; see the notes after them."], "molecules_in_the_cell": 8, "height_Å": 6.5, "bonds_to_the_face": {"N–Ti": {"for_each_molecule": 1.0, "mean_Å": 1.97}}, "share_of_the_face_hidden_from_above": 0.92, "widest_opening_from_above_Å": 0.9, "widest_opening_with_one_missing_Å": 2.0, "energy_of_adding_the_first_eV": {"r²SCAN+rVV10": -1.27, "rev-vdW-DF2": -0.99, "optB88-vdW": -1.19, "spread": "0.28 eV (22%)"}, "loss_by_H₂": {"equation": "C₆H₆N* + H₂ → aniline + H*", "note": "In r²SCAN+rVV10 its top is crossed far faster than this, and the rate is set by the escape of what leaves.", "reaction_energy_with_the_by_product_adsorbed_eV": {"r²SCAN+rVV10": -0.02, "rev-vdW-DF2": 0.06, "optB88-vdW": 0.09, "spread": "0.11 eV"}, "reaction_energy_with_the_by_product_in_the_gas_eV": {"r²SCAN+rVV10": 1.66, "rev-vdW-DF2": 1.6, "optB88-vdW": 1.86, "spread": "0.26 eV (16%)"}, "vibrations": "calculated", "log10_rate_per_molecule_per_second": {"r²SCAN+rVV10": [-11.3, -7.4, -4.8], "rev-vdW-DF2": [-10.7, -6.9], "optB88-vdW": [-13.8, -9.4, -6.5]}}, "notes_on_the_results": {"doubts": ["The program warned of the cell with 4 molecules (density in vacuum).", "The program warned of the cell with 5 molecules (density in vacuum).", "The program warned of the cell with 6 molecules (density in vacuum).", "The program warned of the cell with 7 molecules (density in vacuum).", "The program warned of the cell with 8 molecules (density in vacuum).", "The program warned of the cell with 9 molecules (density in vacuum).", "The program warned of the layer with a hole (density in vacuum)."]}}, "SiO₂": {"form": "a layer of C₆H₆N from aniline, held by N–Si bonds, in place of some of the face's OH (aniline + OH* → C₆H₆N* + H₂O)", "molecules_in_the_cell": 5, "molecules_per_nm2": 3.4, "bonds_to_the_face": {"N–Si": {"mean_Å": 1.7}}, "hydrogen_bonds": {"the face's O–H to its N": {"for_each_molecule": 0.2, "mean_Å": 1.78}, "its N–H to the face's O": {"for_each_molecule": 0.2, "mean_Å": 2.17}}, "share_of_the_face_hidden_from_above": 0.81, "widest_opening_from_above_Å": 3.2, "widest_opening_with_one_missing_Å": 4.3, "energy_of_adding_the_first_eV": {"r²SCAN+rVV10": 0.11, "rev-vdW-DF2": 0.12, "optB88-vdW": -0.07, "HSE06-D3(BJ)": -0.05, "ωB97M-V": 0.0, "spread": "0.19 eV (173%)"}, "notes_on_the_results": {"doubts": ["By r²SCAN+rVV10 this form wouldn't be taken up in 100 s at 100 Pa and then stay for a second, between 100 and 300 °C, so the layer may not form.", "At 200 °C, with the inhibitor at 100 Pa and what it gives off at 0.1 Pa, this layer's free energy is about 0.4 eV a cell above that of a layer of 1 molecule, by r²SCAN+rVV10 and a lone molecule's thermal terms. So it would fill only with more of the inhibitor, or less of that gas."]}}}, "precursor_on_a_full_layer": {"TiN(100)": {"cell": "1.78 nm², with 264 atoms in the slab and its layer, 2×2 k-points and a cutoff of 510 eV", "not_searched": ["The clean face's reaction NiCp₂ → C₁₀H₉Ni* + H*, by C–H scission, with the H going to the face's N wasn't searched here."], "whole_molecule": {"held_by": "no bond or hydrogen bond, going by distances", "shortest_distances_Å": {"its C to an inhibitor's H": 2.65}, "bader_charge_of_the_bound_molecule_e": 0.01, "binding_energy_eV": {"r²SCAN+rVV10": -0.49, "rev-vdW-DF2": -0.43, "optB88-vdW": -0.61, "spread": "0.18 eV (37%)"}, "vibrations": "estimated", "desorption": {"log10_prefactor_per_second_at_250_C": 16.7, "log10_rate_constant_per_second": {"r²SCAN+rVV10": [12.1, 13.0, "at once"], "rev-vdW-DF2": [12.9, "at once", "at once"], "optB88-vdW": [10.7, 11.9, 12.6], "spread": [2.2, null, null]}}}}, "SiO₂": "It wasn't calculated, since this layer isn't shown to stay at any of these temperatures, by any of the methods."}, "precursor_on_a_layer_with_one_molecule_missing": {"TiN(100)": {"cell": "1.78 nm², with 251 atoms in the slab and its layer, 2×2 k-points and a cutoff of 510 eV", "not_searched": ["The clean face's reaction NiCp₂ → C₁₀H₉Ni* + H*, by C–H scission, with the H going to the face's N wasn't searched here."], "whole_molecule": {"held_by": "no bond or hydrogen bond, going by distances", "shortest_distances_Å": {"its H to an inhibitor's H": 2.21}, "height_of_its_Ni_above_the_undisturbed_layer's_highest_heavy_atom_Å": 2.0, "bader_charge_of_the_bound_molecule_e": 0.0, "binding_energy_eV": {"r²SCAN+rVV10": -0.69, "rev-vdW-DF2": -0.61, "optB88-vdW": -0.85, "spread": "0.24 eV (35%)"}, "vibrations": "estimated", "desorption": {"log10_prefactor_per_second_at_250_C": 16.7, "log10_rate_constant_per_second": {"r²SCAN+rVV10": [9.7, 11.1, 12.0], "rev-vdW-DF2": [10.8, 11.9, 12.7], "optB88-vdW": [7.9, 9.6, 10.7], "spread": [2.9, 2.3, 2.0]}}}, "fastest_reaction_by_r²SCAN+rVV10_at_250_C": {"equation": "[C₆H₅N]H* + NiCp₂ → [C₆H₅N]Ni(C₅H₅)* + CpH, where the inhibitor's group is in square brackets", "sort": "an attack at the inhibitor's own N–H", "lengths_at_its_top_Å": {"N–H, parting": 1.4, "H–C, forming": 1.32, "Ni–N, forming": 2.05}, "reaction_energy_with_the_by_product_in_the_gas_eV": {"r²SCAN+rVV10": 0.46, "rev-vdW-DF2": 0.53, "optB88-vdW": 0.29, "spread": "0.24 eV (52%)"}, "desorption_barrier_of_the_by_product_eV": "The products lie under 0.1 eV higher apart than where the path ended, which may be a strained state.", "vibrations": "estimated", "log10_prefactor_per_second_at_250_C": 10.3}}, "SiO₂": "It wasn't calculated, since this layer isn't shown to stay at any of these temperatures, by any of the methods."}, "comparison": {"about": "These are calculated steps on ideal slabs, and no forecast of whether or where a film grows, even where the methods agree. A rule that we built on such steps called 22 of 50 published cases of selective deposition rightly (44%), where always saying “no selectivity” gets 25. What follows comes from the same states as the rates above. The precursor's uptake is how often an empty site gains it for at least a second. Where the bound molecule stays that long, every collision is assumed to count, less any that a calculated saddle before that state turns back. Otherwise it's the collisions times the chance of its likeliest reaction that leaves its central atom there. It has a range where a product can fall back or carry that atom off, or where the whole molecule, if it ignored its neighbours, would fill most sites but leaves within a second, as the further step that uses that state up takes a second or no time. Where r²SCAN+rVV10 has a by-product leave within that second, its calculated exit is the further step, and gives no range. By our own criterion the inhibitor stays where a lone molecule takes the layer's form within 100 s at 100 Pa, and then can't return to the gas within a second. A form that loses an H to a metal, or an acidic one to a bare metallic nitride's N or a metal's adsorbed O (whose hop to the metal is assumed), stays instead unless it's over 0.2 eV uphill in free energy, with that H adsorbed or gone as H₂ at 0.1 Pa, and always where we lack the H's energy. The layer is then taken to be complete, unless heat removes one of its molecules, or takes one over the top of a scission on a metal (other than a β hydrogen's), within a second, which may only thin it, and the precursor then has no rate. Nor has it where a form that wouldn't last crosses such a top, or loses one of two fragments other than H, sooner than it returns to the gas. Otherwise, where no form stays the surface is taken to be clean, though a few molecules may still break there, and where only another form does, whose layer wasn't calculated, the precursor has no rate. A layer is full by our own cut-off on what a further molecule gains, and a missing molecule's site is as it was before the inhibitor came. Further bonds, cross-links and reactions of a molecule's leftover ligands are left out, and only a few sorts of loss were searched. A form that has given off a by-product is assumed not to return, though on a hydroxylated oxide it might, by taking a neighbouring OH's proton.", "the_inhibitor's_fate": {"TiN(100)": {"note": "These leave out its decomposition, which has no calculated rate.", "r²SCAN+rVV10": ["stays unless it decomposes", "stays unless it decomposes", "stays unless it decomposes"], "rev-vdW-DF2": ["stays unless it decomposes", "stays unless it decomposes", "stays unless it decomposes"], "optB88-vdW": ["stays unless it decomposes", "stays unless it decomposes", "stays unless it decomposes"]}, "SiO₂": {"r²SCAN+rVV10": ["reacts too slowly to stay", "reacts too slowly to stay", "reacts too slowly to stay"], "rev-vdW-DF2": ["reacts too slowly to stay", "reacts too slowly to stay", "reacts too slowly to stay"], "optB88-vdW": ["reacts too slowly to stay", "reacts too slowly to stay", "reacts too slowly to stay"], "HSE06-D3(BJ)": ["reacts too slowly to stay", "reacts too slowly to stay", "reacts too slowly to stay"], "ωB97M-V": ["reacts too slowly to stay", "reacts too slowly to stay", "reacts too slowly to stay"]}}, "log10_of_the_precursor's_uptake_on_TiN(100)_over_that_on_SiO₂": {"without the inhibitor": {"r²SCAN+rVV10": [6.2, 5.8, 5.4], "rev-vdW-DF2": [7.0, 6.4, 6.0], "optB88-vdW": [3.7, 3.7, 3.7], "spread": [3.3, 2.7, 2.3]}}, "at_250_C": {"the inhibitor": "By r²SCAN+rVV10, on TiN(100) the inhibitor stays unless it decomposes, and on SiO₂ it reacts too slowly to stay. On TiN(100) the layer's form lasts only if the H that it loses is carried off. On TiN(100) no rate is given for the layer's loss by heat. On SiO₂ the inhibitor would react in about 10^4.9 s, so a longer dose or a slightly lower barrier would leave some of it. On SiO₂ the inhibitor's own barrier is rough, as its top is no saddle.", "without the inhibitor": "By r²SCAN+rVV10, on TiN(100) the precursor binds by 1.8 eV and stays, and is assumed to be taken up at every collision, which is an upper limit, as any barrier on its way in is left out. On TiN(100) its bound state already has a bond far longer than in the gas, and so is partly reacted. On SiO₂ the precursor is taken up by reacting (O–H* + NiCp₂ → O–Ni(C₅H₅)* + CpH), at about 10^-2 s⁻¹. Its calculated uptake is at least tenfold faster on TiN(100) by all 3 methods. It's over 1 s⁻¹ on both by optB88-vdW."}}, "run_times": {"about": "Measured hours of all the calculations that this pair draws on, most of which other records share. A card is a GPU.", "programs": ["dft", "dft", "PET-MAD-S 1.6.0", "simple-dftd3 1.7"], "r²SCAN+rVV10": {"core_hours": 2223.86}, "rev-vdW-DF2": {"core_hours": 138.68}, "optB88-vdW": {"core_hours": 144.39}, "HSE06-D3(BJ)": {"core_hours": 20.51, "card_hours": 0.09}, "ωB97M-V": {"core_hours": 21.46, "card_hours": 0.16}, "searches, and other runs": {"core_hours": 689.01, "card_hours": 0.22}}}